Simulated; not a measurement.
{"formula": "Ca3Ga2P4", "space_group": "C2/c", "property": "surface energy and band edges", "of": {"face": "(1 1 0)", "termination": "P, with Ga at 0.12 Å beneath it as cut"}, "method": {"name": "r²SCAN on a slab, with HSE06 for the band edges that are marked so", "program": "dft", "known_error": "In our tests on ten faces, ionisation energies were on average 0.4 eV off in HSE06 and 0.8 in r²SCAN, and up to 1.1 and 1.7 too low (MgO), and seven faces' affinities 0.3 and 0.4 eV off on average, and up to 0.9 and 1.2; the surface energy is untested."}, "notes": ["The cut breaks 11.6 Ca–P (2.82 to 2.93 Å) and 3.9 Ga–P (2.43 Å) bonds per nm², for the two new faces together.", "The slab is bare and stoichiometric. A learned potential (PET-OMat) chose its cut and starting positions, from which r²SCAN relaxed it, with its middle held. A reconstruction may have been missed.", "The remaining notes are on the crystal's structure and ground state.", "The gap in r²SCAN is typically 20 to 30% too narrow, by our tests."], "structure": {"cell": {"a": 12.619, "b": 9.851, "c": 6.454, "beta": 91.02}, "sites": [["Ca", "4e", 0, 0.1004, 0.25], ["Ca", "8f", 0.1215, 0.3728, 0.9759], ["Ga", "8f", 0.2026, 0.1213, 0.5918], ["P", "8f", 0.1141, 0.3279, 0.4785], ["P", "8f", 0.1539, 0.088, 0.9382]], "relaxed_in": "r²SCAN", "starting_structure": "a calculated one from the Materials Project", "slab": {"atoms": 54, "thickness_A": 23.3, "surface_cell": {"a": 6.45, "b": 8.0, "gamma": 89.2}}}, "values": {"surface_energy_J_per_m2": 0.8, "ionisation_energy_eV": 3.91, "electron_affinity_eV": 2.6, "ionisation_energy_hse06_eV": 4.08, "electron_affinity_hse06_eV": 2.39, "gap_at_face_eV": 1.31, "tensile_surface_stress_averaged_over_directions_N_per_m": 0.9, "outer_atoms_move_out_from_slab_middle_A": {"P": 0.15}}, "ground_state": {"method": "r²SCAN", "program": "dft", "energy_above_hull_meV_per_atom": 0, "magnetic_order": "none"}, "notes_on_the_results": {"notes": ["Another cut of this face gives 0.82 J/m²."]}, "run_times": {"this_property": ["The learned potential PET-OMat, first guess at the structure, which DFT may not use (18 atoms): 9 s on 4 vCPUs (AMD EPYC).", "The learned potential PET-OMat, screening and relaxations of candidate slabs, 3 runs (at most 128 atoms): from 52 s (1 face) to 4.2 min (14 faces) on 16 vCPUs, summing to 6.3 min.", "r²SCAN relaxation in a fixed cell, 10 runs (cell with vacuum): from 17 s (36 atoms, 6 k-points, 5 steps) to 1.9 min (108 atoms, 4 k-points, 6 steps) on 16 vCPUs (AMD EPYC), summing to 5.8 min.", "r²SCAN single point, 11 runs (cell with vacuum): from 14 s (36 atoms, 12 k-points) to 58 s (108 atoms, 6 k-points) on 16 vCPUs (AMD EPYC), summing to 4.8 min.", "r²SCAN single point, 7 runs: from 21 s (18 atoms, 54 k-points) to 36 s (36 atoms, 4 k-points, cell with vacuum) on 4 vCPUs (AMD EPYC), summing to 3.3 min.", "r²SCAN single point with band energies, 5 runs (cell with vacuum): from 48 s (54 atoms, 12 k-points, bands at 14 k-points) to 2.3 min (108 atoms, 6 k-points, bands at 12 k-points) on 16 vCPUs (AMD EPYC), summing to 6.1 min.", "r²SCAN single point with band energies, 2 runs (18 atoms, bands at 1 k-point): 15 s (30 k-points) and 20 s (50 k-points) on 4 vCPUs (AMD EPYC).", "HSE06 single point with band energies (18 atoms, 50 k-points, bands at 3 k-points): 31 s on 32 vCPUs (AMD EPYC).", "HSE06 single point (72 atoms, 2 k-points, cell with vacuum): 36 min on 32 vCPUs (AMD EPYC).", "HSE06 single point, 4 runs (36 atoms, 4 k-points, cell with vacuum): 7.6 to 13 min each on 16 vCPUs (AMD EPYC), summing to 41 min.", "Together these used 37 vCPU-hours.", "These runs were for 5 cuts of its faces together."]}}